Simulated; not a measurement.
{"series": "A free film of polar orthorhombic (Pca2₁) Hf0.5Zr0.5O2 with (101) faces, 8 layers of cations thick, at +1.5% biaxial strain", "what_changes": "what cancels the polarisation's bound charge", "about": "These values are gathered from the members' own records, and the series may have further members that aren't given here. A pair of members is compared in the methods that have both. The methods disagree on it if two put it in opposite orders, each by more than any stated margin, and it's otherwise too close to tell if one is within that margin. Signs are counted likewise. A percentage is null where the mean size is within the margin. Agreement between methods doesn't show that they're right.", "quantities": [{"quantity": "the film's gap, in eV", "methods_and_checks": [{"for": ["nothing"], "about": "Single points, in VASP unless another code is named, on r²SCAN+rVV10 structures that the learned potential PET-MAD searched, at 0 K with static nuclei. One-shot HSE06 is HSE06's energy and levels on r²SCAN+rVV10's orbitals, without self-consistency. The crystals' ionisation energies in HSE06, one-shot or self-consistent, against 9 from photoemission on oxides and GaN: 7% off on average (our mark is 10%), and 3 are too large in size; the changes between them are 71% off (mark 50%), and 24 of 27 go the right way. This missed our marks. A search with twice the effort, from another seed, found a lower form, by over 0.02 J/m², in 0 of 40 bare films that keep their phase. The largest gain was 0.00 J/m², or 0% of their mean surface energy. The records give the forms so found, but a film with no such start may have missed as much. One-shot gaps are wider than self-consistent ones by 10% in TiO2, 32% in CeO2, and within 5% of them in our other compounds that had both."}, {"for": ["1 × (OH⁻ added on the polarisation's positive face and H⁺ added on its negative one)"], "about": "Single points, in VASP unless another code is named, on r²SCAN+rVV10 structures that the learned potential PET-MAD searched, at 0 K with static nuclei. One-shot HSE06 is HSE06's energy and levels on r²SCAN+rVV10's orbitals, without self-consistency. The crystals' ionisation energies in HSE06, one-shot or self-consistent, against 9 from photoemission on oxides and GaN: 7% off on average (our mark is 10%), and 3 are too large in size; the changes between them are 71% off (mark 50%), and 24 of 27 go the right way. This missed our marks. A search with twice the effort, from another seed, found a lower form, by over 0.02 J/m², in 3 of 34 films with an ending or moved ions that keep their phase. The largest gain was 0.09 J/m², or 8% of their mean surface energy. The records give the forms so found, but a film with no such start may have missed as much. With hydrogen on the faces, the levels depend on which of several nearly tied arrangements is lowest. In 33 of our first 94 watered films with several forms, those within 0.1 eV of each other differed by over 0.5 eV in the vacuum's step, and by up to 1.9 eV, or 30% of an ionisation energy. One-shot gaps are wider than self-consistent ones by 10% in TiO2, 32% in CeO2, and within 5% of them in our other compounds that had both."}], "members": [{"member": "nothing", "note": "A film that we count as having left this phase is 0.18 J/m² lower in r²SCAN+rVV10. Its faces have over 11 μC/cm² of uncancelled charge. Any faces with which it leaves its phase are passed over, so its faces needn't be those that it has at other thicknesses.", "r²SCAN+rVV10": 3.19, "one-shot HSE06": 4.37, "HSE06": 4.11}, {"member": "1 × (OH⁻ added on the polarisation's positive face and H⁺ added on its negative one)", "note": "The bare film that its change counts from is only metastable, 0.18 J/m² over one that has left the phase, in r²SCAN+rVV10.", "r²SCAN+rVV10": 3.68, "one-shot HSE06": 4.8, "HSE06": 4.54}], "agreement": {"margin": 0.05, "all methods": {"on_each_member's_sign": {"agree": 2, "disagree": 0}, "on_each_pair's_order": {"agree": 1, "disagree": 0}}, "one-shot HSE06 against r²SCAN+rVV10": {"on_each_member's_sign": {"agree": 2, "disagree": 0}, "on_each_pair's_order": {"agree": 1, "disagree": 0}, "mean_difference": 1.15, "mean_absolute_difference_as_percent_of_the_mean_size": 33.5, "mean_absolute_difference_in_changes_between_members_as_percent_of_their_mean_size": 12.2}, "HSE06 against r²SCAN+rVV10": {"on_each_member's_sign": {"agree": 2, "disagree": 0}, "on_each_pair's_order": {"agree": 1, "disagree": 0}, "mean_difference": 0.89, "mean_absolute_difference_as_percent_of_the_mean_size": 25.9, "mean_absolute_difference_in_changes_between_members_as_percent_of_their_mean_size": 12.2}}}, {"quantity": "the vacuum's level beside the polarisation's negative face, over that beside its positive one, in eV", "methods_and_checks": [{"for": ["nothing"], "about": "Single points, in VASP unless another code is named, on r²SCAN+rVV10 structures that the learned potential PET-MAD searched, at 0 K with static nuclei. One-shot HSE06 is HSE06's energy and levels on r²SCAN+rVV10's orbitals, without self-consistency. It hasn't been checked against measurements. A search with twice the effort, from another seed, found a lower form, by over 0.02 J/m², in 0 of 40 bare films that keep their phase. The largest gain was 0.00 J/m², or 0% of their mean surface energy. The records give the forms so found, but a film with no such start may have missed as much."}, {"for": ["1 × (OH⁻ added on the polarisation's positive face and H⁺ added on its negative one)"], "about": "Single points, in VASP unless another code is named, on r²SCAN+rVV10 structures that the learned potential PET-MAD searched, at 0 K with static nuclei. One-shot HSE06 is HSE06's energy and levels on r²SCAN+rVV10's orbitals, without self-consistency. It hasn't been checked against measurements. A search with twice the effort, from another seed, found a lower form, by over 0.02 J/m², in 3 of 34 films with an ending or moved ions that keep their phase. The largest gain was 0.09 J/m², or 8% of their mean surface energy. The records give the forms so found, but a film with no such start may have missed as much. With hydrogen on the faces, the levels depend on which of several nearly tied arrangements is lowest. In 33 of our first 94 watered films with several forms, those within 0.1 eV of each other differed by over 0.5 eV in the vacuum's step, and by up to 1.9 eV, or 30% of an ionisation energy."}], "members": [{"member": "nothing", "note": "A film that we count as having left this phase is 0.18 J/m² lower in r²SCAN+rVV10. Its faces have over 11 μC/cm² of uncancelled charge. Any faces with which it leaves its phase are passed over, so its faces needn't be those that it has at other thicknesses.", "r²SCAN+rVV10": 1.64, "r²SCAN": 1.65, "PBEsol": 1.51, "LDA": 1.5}, {"member": "1 × (OH⁻ added on the polarisation's positive face and H⁺ added on its negative one)", "note": "The bare film that its change counts from is only metastable, 0.18 J/m² over one that has left the phase, in r²SCAN+rVV10.", "r²SCAN+rVV10": -1.52, "r²SCAN": -1.53, "PBEsol": -1.34, "LDA": -1.29}], "agreement": {"margin": 0.05, "all methods": {"on_each_member's_sign": {"agree": 2, "disagree": 0}, "on_each_pair's_order": {"agree": 1, "disagree": 0}}, "r²SCAN against r²SCAN+rVV10": {"on_each_member's_sign": {"agree": 2, "disagree": 0}, "on_each_pair's_order": {"agree": 1, "disagree": 0}, "mean_difference": 0.0, "mean_absolute_difference_as_percent_of_the_mean_size": 0.6, "mean_absolute_difference_in_changes_between_members_as_percent_of_their_mean_size": 0.6}, "PBEsol against r²SCAN+rVV10": {"on_each_member's_sign": {"agree": 2, "disagree": 0}, "on_each_pair's_order": {"agree": 1, "disagree": 0}, "mean_difference": 0.025, "mean_absolute_difference_as_percent_of_the_mean_size": 9.8, "mean_absolute_difference_in_changes_between_members_as_percent_of_their_mean_size": 9.8}, "LDA against r²SCAN+rVV10": {"on_each_member's_sign": {"agree": 2, "disagree": 0}, "on_each_pair's_order": {"agree": 1, "disagree": 0}, "mean_difference": 0.045, "mean_absolute_difference_as_percent_of_the_mean_size": 11.7, "mean_absolute_difference_in_changes_between_members_as_percent_of_their_mean_size": 11.7}}}, {"quantity": "the polar shift in the film's middle, as a percentage of the crystal's", "methods_and_checks": [{"for": ["nothing"], "about": "Single points, in VASP unless another code is named, on r²SCAN+rVV10 structures that the learned potential PET-MAD searched, at 0 K with static nuclei. One-shot HSE06 is HSE06's energy and levels on r²SCAN+rVV10's orbitals, without self-consistency. It hasn't been checked against measurements. A search with twice the effort, from another seed, found a lower form, by over 0.02 J/m², in 0 of 40 bare films that keep their phase. The largest gain was 0.00 J/m², or 0% of their mean surface energy. The records give the forms so found, but a film with no such start may have missed as much."}, {"for": ["1 × (OH⁻ added on the polarisation's positive face and H⁺ added on its negative one)"], "about": "Single points, in VASP unless another code is named, on r²SCAN+rVV10 structures that the learned potential PET-MAD searched, at 0 K with static nuclei. One-shot HSE06 is HSE06's energy and levels on r²SCAN+rVV10's orbitals, without self-consistency. It hasn't been checked against measurements. A search with twice the effort, from another seed, found a lower form, by over 0.02 J/m², in 3 of 34 films with an ending or moved ions that keep their phase. The largest gain was 0.09 J/m², or 8% of their mean surface energy. The records give the forms so found, but a film with no such start may have missed as much. With hydrogen on the faces, the levels depend on which of several nearly tied arrangements is lowest. In 33 of our first 94 watered films with several forms, those within 0.1 eV of each other differed by over 0.5 eV in the vacuum's step, and by up to 1.9 eV, or 30% of an ionisation energy."}], "members": [{"member": "nothing", "note": "A film that we count as having left this phase is 0.18 J/m² lower in r²SCAN+rVV10. Its faces have over 11 μC/cm² of uncancelled charge. Any faces with which it leaves its phase are passed over, so its faces needn't be those that it has at other thicknesses.", "r²SCAN+rVV10": 45.0}, {"member": "1 × (OH⁻ added on the polarisation's positive face and H⁺ added on its negative one)", "note": "The bare film that its change counts from is only metastable, 0.18 J/m² over one that has left the phase, in r²SCAN+rVV10.", "r²SCAN+rVV10": 106.0}]}]}